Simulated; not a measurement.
{"formula": "ZnS", "space_group": "P3m1", "property": "point defect", "of": {"defect": "P on S's site", "site": ["S", "1a", 0, 0, 0.0937]}, "method": {"name": "HSE06 supercell at one k-point, with the atoms held where r²SCAN left them after a search in PBEsol, and corrected for its size", "program": "VASP 6.6.1, with our DFT code for the band gap and the permittivities, and pydefect 0.10.1 for the correction", "known_error": "Only two deep acceptors' levels were checked, which were 0.06 and 0.13 eV deeper than measured; it binds localised holes less deeply than our study in r²SCAN, by up to 2 eV in the widest gaps."}, "notes": ["Only the nearest neighbours are listed, so longer bonds may be left out.", "The remaining notes are on the crystal's structure and ground state.", "The gap in r²SCAN is typically 20 to 30% too narrow, by our tests."], "caution": "Some of these results are doubtful; see the notes after them.", "values": {"host_band_gap_eV": 3.38, "stable_charges": [1, 0, -1], "transition_levels": [{"charges": "+1/0", "above_valence_band_eV": 0.34, "below_conduction_band_eV": 3.04}, {"charges": "0/-1", "above_valence_band_eV": 0.93, "below_conduction_band_eV": 2.46}]}, "measured": ["Measured on ZnS (phase not stated): defect level above the valence band 550 meV (for P, acceptor).", "Measured on ZnS (phase not stated): defect level above the valence band 550 meV, or 0.55 eV (for P, acceptor)."], "structure": {"cell": {"a": 3.81, "c": 24.91}, "sites": [["Zn", "1a", 0, 0, 0], ["Zn", "1a", 0, 0, 0.2504], ["Zn", "1a", 0, 0, 0.6253], ["Zn", "1b", "1/3", "2/3", 0.1251], ["Zn", "1b", "1/3", "2/3", 0.3755], ["Zn", "1b", "1/3", "2/3", 0.7502], ["Zn", "1c", "2/3", "1/3", 0.5004], ["Zn", "1c", "2/3", "1/3", 0.8751], ["S", "1a", 0, 0, 0.0937], ["S", "1a", 0, 0, 0.3442], ["S", "1a", 0, 0, 0.719], ["S", "1b", "1/3", "2/3", 0.2189], ["S", "1b", "1/3", "2/3", 0.4691], ["S", "1b", "1/3", "2/3", 0.8439], ["S", "1c", "2/3", "1/3", 0.594], ["S", "1c", "2/3", "1/3", 0.9688]], "relaxed_in": "r²SCAN", "starting_structure": "a calculated one from the Materials Project"}, "ground_state": {"method": "r²SCAN", "program": "our DFT code", "energy_above_hull_meV_per_atom": 0, "magnetic_order": "none"}, "notes_on_the_results": {"notes": ["Charges from +1 to −1 were calculated, in a supercell of 112 atoms whose images lie 10.1 Å apart. There, at one mean-value k-point, away from Γ, VASP relaxed 13 defect structures with PBEsol, and then, with r²SCAN, the best at each charge that the defect held. A relaxation stops, often at its first step in the second functional, once it is predicted to gain under 4 meV more in the first or 8 meV in the second, and that gain is counted. One that runs out of steps may have up to 50 meV left. The size correction (after Kumagai and Oba) uses a static permittivity of 8.5 to 8.6 by axis. Of three sites it is on the one that is lowest at a charge of −1, by 0.00 and 0.03 eV in PBEsol. Its other charges were started only there, and on another site its levels may differ. Of the eight sites that S has, only three were calculated.", "VASP then ran HSE06 on four of the defect's structures and on the perfect cell, with the atoms held. Those are the states that were stable in r²SCAN or might become so, and the hybrid hasn't tested any other charge. The valence-band top is the perfect cell's highest level, moved by r²SCAN's step from its k-point to the true top, and the gap of 3.4 eV is HSE06's by our DFT code.", "As the Fermi level rises through the gap, the defect's charge goes from +1 to 0, then −1. (+1/0) lies 0.34 eV above the valence-band top and 3.04 eV below the conduction-band bottom. (0/−1) lies 0.93 eV above the valence-band top and 2.46 eV below the conduction-band bottom.", "Counting from the valence-band top, the study from r²SCAN's energies, in the same gap, has (+1/0) unsettled at 0.09 eV; (0/−1) at 1.08 eV. That study's energy at a charge of 0 isn't plain r²SCAN's, whose self-interaction tends to spread a carrier. The trapped hole's energy is taken from its orbital, as calculated in the same structure without that carrier.", "At a charge of −1, it has 4 Zn at 2.26 Å, where S had 4 Zn at 2.33 Å. At a charge of 0, with one unpaired electron and 41% of the atoms' spin on one P, it has 4 Zn at 2.29 to 2.40 Å, where S had 4 Zn at 2.33 Å. At a charge of +1, it has 1 S at 2.25 Å and 3 Zn at 2.26 to 2.34 Å, where S had 4 Zn at 2.33 Å (of which 1 Zn is now 3.63 Å away), and lies 0.8 Å off the site, and one S atom has moved 0.8 Å towards the defect's site.", "With self-interaction taken out, the study in r²SCAN traps a hole 1.08 eV from the valence-band top, at a charge of 0. Methods can differ by half an eV or more on such a carrier, even on one structure.", "HSE06 often makes so wide a gap too narrow, by a few tenths of an eV or, in the widest, by over 2 eV, so levels may lie further from one edge or both than is given, and one just inside the true gap may be missed.", "Another form of this crystal is 1 meV per atom lower, so this one may be unstable to a distortion that this supercell can't hold."]}, "run_times": {"this_property": ["Our DFT code, r²SCAN single point (16 atoms, 36 k-points): 10 s on 4 vCPUs (AMD EPYC).", "Our DFT code, HSE06 single point (16 atoms, 36 k-points): 42 s on 16 vCPUs (AMD EPYC).", "Our DFT code, r²SCAN single point with band energies (16 atoms, 144 k-points, bands at 4 k-points): 22 s on 4 vCPUs (AMD EPYC).", "Our DFT code, r²SCAN DFPT Γ-point phonons, permittivity and Born charges with their ground state (16 atoms, 98 k-points, further k-points of its own for the field's response): 89 s on 16 vCPUs (AMD EPYC).", "pydefect, finite-size charge corrections, 20 runs: 2 to 4 s each on 4 vCPUs, summing to 56 s.", "Its runs, timed or not, include those on the perfect crystal, and the semilocal search for the defect's structures."]}}